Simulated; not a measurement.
{"formula": "GeO2", "space_group": "P4_2/mnm", "property": "relaxed structure and ground state", "method": {"name": "MS2", "program": "VASP 6.6.1", "in_general": "The crystal is relaxed with density functional theory in VASP, a plane-wave PAW code, using MS2, a meta-GGA functional, with spin. DFT starts from a learned potential's guess (PET-MAD or PET-OMat) where that lies near the starting structure, and from the starting structure too where the guess goes far. A few collinear magnetic orders are tried wherever a moment survives, and the relaxation keeps the starting symmetry unless such an order lowers it. All this is at 0 K, for perfectly ordered crystals, without zero-point energy, spin–orbit coupling, a Hubbard U or long-range dispersion forces. VASP gives the energies, forces and stresses, and our own optimiser moves the atoms and the cell, with the stress corrected for the finite cutoff. In our tests, runs on one structure settled in states up to 0.17 eV per atom apart, and volumes were up to 8% too small."}, "structure": {"cell": {"a": 4.405, "c": 2.862}, "sites": [["Ge", "2a", 0, 0, 0], ["O", "4f", 0.3066, 0.3066, 0]], "relaxed_in": "MS2", "starting_structure": "a measured one from the Crystallography Open Database", "before_relaxation": {"space_group": "P4_2/mnm", "cell": {"a": 4.397, "c": 2.863}, "sites": [["Ge", "2a", 0, 0, 0], ["O", "4f", 0.3063, 0.3063, 0]]}}, "values": {"volume_Å3_per_atom": 9.26, "density_g_per_cm3": 6.26, "formation_energy_eV_per_atom": -1.76, "band_gap_eV": 2.21, "least_direct_gap_eV": 2.21, "magnetic_order": "none"}, "measured": ["Measured at an unlisted temperature: a = 4.397 Å and c = 2.863 Å (Haines et al., Physics and Chemistry of Minerals, 2000; COD 9006849). The relaxed volume is 0.3% larger. In the measured cell, the relaxed fractional coordinates put every atom within 0.01 Å of its measured place."], "notes_on_the_results": {"notes": ["Relaxed GeO₂: space group P4_2/mnm, 6 atoms in the primitive cell, 9.26 Å³ per atom, 6.26 g/cm³", "Neighbours: Ge has 6 O (4 at 1.87 and 2 at 1.91 Å) [GeO₆ octahedron, angles 80 to 100°]. O has 3 Ge (2 at 1.87 and 1 at 1.91 Å). The shortest Ge–Ge distance is 2.86 Å.", "Formation energy: −1.760 eV per atom, from Ge (space group Fd-3m) and O₂ molecules.", "Magnetism: no moments survive from a start with parallel spins.", "Band gap (MS2): 2.21 eV, direct, at Γ."]}, "run_times": {"this_calculation": ["VASP, MS2 single point, 2 runs (6 atoms): 47 s (80 k-points, spin-polarised, light settings) and 77 s (350 k-points) on 4 vCPUs (Intel Xeon).", "The learned potential PET-OMat, finite-difference Hessian to precondition DFT's relaxation (6 atoms): 12 s on 4 vCPUs (AMD EPYC).", "VASP, MS2 relaxation (6 atoms, 80 k-points, 3 steps): 2.9 min on 4 vCPUs (AMD EPYC).", "VASP, MS2 single point with band energies (6 atoms, 160 k-points, bands at 121 k-points): 5.1 min on 4 vCPUs (AMD EPYC).", "Together these used 41 vCPU-minutes."]}}